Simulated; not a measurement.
{"formula": "CoGa2Al6", "space_group": "P-62m", "property": "relaxed structure and formation energy", "method": {"name": "r²SCAN", "program": "dft", "known_error": "On alloys and other crystals with few anions or none in our tests, it missed measured formation enthalpies by 0.05 eV per atom and volumes by 1.5% on average. Its competing phases and elements may have used one too. Put on one zero, their energies agreed within 0.13 meV per atom in nine of ten, but about one magnetic run in fifty ended in another state."}, "notes": ["A learned potential took the relaxation's first steps, and DFT finished it. No distortion of lower symmetry was looked for, except any that an order of spins or orbitals brings, so the crystal may be unstable against one.", "The hull is built from a list of measured and predicted phases of these elements, in the same method. Most of those were relaxed by a learned potential and then loosely by DFT, which in a few left the potential's cell as it was.", "In our tests the cohesive energies of 22 transition metals missed by 0.4 eV per atom on average, and a compound carries its elements' errors in proportion.", "The states at the Fermi level are averaged over about 0.1 eV.", "A label such as Al1 counts that element's sites, in the structure's order.", "The formation energy is relative to ferromagnetic fcc Co (lower in r²SCAN than its usual form), α-Ga and fcc Al.", "Our list of phases has no other structure of this formula, so none was compared.", "r²SCAN puts the magnetic metals Cr, Fe and Co too low in energy beside many of their compounds, so one that has been made can seem unstable, most of all where that element is among its competing phases. In our tests, the formation energies of CoSb, Co₂P, Zr₂Co, HfCo₂, FeGe, FeSi and Cr₃Si lay about 0.1 to 0.2 eV per atom above measured ones, but those of Pt's alloys with Cr or Fe (CrPt₃, FePt, FePt₃ and Fe₃Pt) lay about as far below."], "values": {"formation_energy_eV_per_atom": -0.119, "energy_above_hull_meV_per_atom": 54, "cohesive_energy_eV_per_atom": 3.67, "band_gap_eV": 0.0, "states_at_fermi_level_per_eV_per_atom": 0.26, "unenhanced_sommerfeld_coefficient_mJ_per_K2_per_mol_of_atoms": 0.62, "density_g_per_cm3": 4.25, "volume_Å3_per_atom": 15.64, "magnetic_order": "none", "dimensions_of_bonding": 3, "is_polar": false, "nearest_neighbours_Å": {"Co–Al": 2.42, "Ga–Al": 2.62}, "neighbours": {"Co": "9 Al (6 at 2.42 and 3 at 2.46 Å) [tricapped trigonal prism]", "Ga": "9 Al (3 at 2.62 and 6 at 2.80 Å)", "Al1": "1 Co at 2.46 Å, 4 Ga at 2.80 Å and 6 Al (4 at 2.80 and 2 at 3.19 Å)", "Al2": "2 Co at 2.42 Å, 2 Ga at 2.62 Å and 8 Al (4 at 2.80, 2 at 2.88 and 2 at 3.19 Å)"}, "shortest_distances_of_other_pairs_Å": {"Co–Co": 3.53, "Ga–Ga": 3.53}, "lowest_mixture_of_other_formulas": [{"formula": "Co2Al9", "space_group": "P2_1/c", "share_of_atoms": 0.611, "formation_energy_eV_per_atom": -0.283, "structure_is_from": "the Materials Project"}, {"formula": "Ga", "share_of_atoms": 0.222}, {"formula": "Al", "share_of_atoms": 0.167}], "energy_above_that_mixture_meV_per_atom": 54}, "structure": {"cell": {"a": 6.789, "c": 3.526}, "sites": [["Co", "1a", 0, 0, 0], ["Ga", "2d", "1/3", "2/3", 0.5], ["Al", "3f", 0.3628, 0, 0], ["Al", "3g", 0.755, 0, 0.5]], "relaxed_in": "r²SCAN", "before_relaxation": {"source": "a calculated one from the Alexandria database", "space_group": "P-62m", "cell": {"a": 6.915, "c": 3.478}, "sites": [["Co", "1a", 0, 0, 0], ["Ga", "2d", "1/3", "2/3", 0.5], ["Al", "3f", 0.3643, 0, 0], ["Al", "3g", 0.7516, 0, 0.5]]}}, "notes_on_the_results": {"notes": ["The relaxed crystal is itself among the listed phases, one from Alexandria.", "No lower state came from starting with parallel or opposed spins."]}, "run_times": {"relaxation_and_ground_state": ["The learned potential PET-OMat, first guess at the structure, which DFT may not use (9 atoms): 9 s on 4 vCPUs (AMD EPYC).", "r²SCAN single point, 7 runs: from 8 s (9 atoms, 360 k-points, light settings) to 17 s (18 atoms, 135 k-points, spin-polarised, light settings) on 4 vCPUs (AMD EPYC), summing to 83 s.", "r²SCAN single point, 2 runs (18 atoms, 180 k-points, spin-polarised, light settings): 13 to 17 s each on 16 vCPUs (AMD EPYC).", "r²SCAN relaxation (9 atoms, 396 k-points, 5 steps): 11 s on 4 vCPUs (AMD EPYC).", "r²SCAN single point with band energies (9 atoms, 396 k-points, bands at 158 k-points): 8 s on 16 vCPUs (AMD EPYC).", "Together these used 17 vCPU-minutes."]}}